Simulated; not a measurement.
{"material": "amorphous Sn₈Se₉₂", "family": "selector and phase-change alloys", "design": {"base": "Se", "second": "Sn", "second_percent": 8, "third": null, "third_percent": 0, "fourth": null, "fourth_percent": 0}, "nominal_atomic_percent": {"Se": 92.0, "Sn": 8.0}, "method": "One cell of this glass, which learned potentials quenched from the melt and DFT then relaxed. One cell's values scatter about the glass's. The melts were cooled under a load, which was chosen to bring six trial glasses near their measured densities. So fast a quench leaves more disorder than a real glass has, and the composition may really crystallise or unmix. VASP then calculated the cells in r²SCAN+rVV10 at one k-point, without spin. A cell counts as relaxed if no force is over 0.15 eV/Å. A learned potential proposes how the ions follow a strain or a field, and directions in which it slides are pinned. That can leave one cell's modulus a fifth too high. The moduli are Voigt's averages, an upper bound. Neighbours are counted within 0.4 Å of the sum of their covalent radii but not across four-membered rings, and their means are over the atoms. The mean bond length averages each kind of bond's median. The formation energy is from the elements' crystals and molecules, whose runs had their own cutoff and k-meshes, with no correction. The electrons' responses are plain r²SCAN's. The spectrum is of independent electrons on a finer mesh, with the empty bands raised by HSE06's shift. Tauc's line is fitted where α is 100,000 to 400,000 per cm. The index is at 1550 nm, from that spectrum alone. The index leaves out the defects' absorption, below the Tauc gap or under 0.25 eV in r²SCAN. A nearly gapless cell's index can be a fifth from the others'.", "check_against_measurements": {"summary": "Against measurements on chalcogenide films and glasses, this method's mean error, and its root-mean-square error in a change, were: density 3% low and 4% (32 cases, and 1 with no value); Young's modulus 14% low and 20% (32 cases); index 7% high and 11% (18 cases); dielectric constant κ 4% high and 24% (8 cases, and 2 with no value); Tauc gap 22% low and 29% (27 cases). Over amorphous materials of all sorts, they were 1% high and 2% for 50 bond lengths, and 1% high and 13% for 53 coordination numbers. Between like materials the Tauc gap did no better than predicting no change. There were too few cases to judge dielectric constant κ. No formation energy or thermal conductivity was compared.", "properties": {"density": {"bar": "met", "least_change_taken_as_resolved": "10%"}, "Young's modulus": {"bar": "missed, with an error in a change of 20%, against a bar of 13% and 44% for predicting no change", "least_change_taken_as_resolved": "22%"}, "refractive index": {"bar": "missed, with an error in a change of 11%, against a bar of 3.5% and 22% for predicting no change", "least_change_taken_as_resolved": "13%"}, "mean bond length": {"bar": "missed, with an error in a change of 2.7% among films, against a bar of 2% and 22% for predicting no change", "least_change_taken_as_resolved": "4%"}, "mean coordination number": {"bar": "missed, with an error in a change of 13% (15% among films), against a bar of 10% and 69% for predicting no change", "least_change_taken_as_resolved": "17%"}}, "failed": {"Tauc gap, between like materials": "an error in a change of 29%, against a bar of 9% and 24% for predicting no change"}}, "atoms_in_the_cell": {"Se": 92, "Sn": 8}, "density_g_per_cm3": 4.478, "youngs_modulus_gpa": 14.667, "mean_coordination": 2.16, "mean_bond_length_angstrom": 2.425, "formation_energy_ev_per_atom": -0.0, "bulk_modulus_gpa": 12.592, "shear_modulus_gpa": 5.616, "failures": [], "structure_from_the_learned_potential": {"cubic_cell_side_angstrom": 14.516, "positions_angstrom": {"Se": [[10.871, 10.712, 4.451], [8.649, 4.752, 5.76], [8.697, 7.091, 5.799], [6.864, 13.46, 7.068], [4.005, 8.139, 2.957], [13.282, 5.532, 10.271], [11.267, 1.199, 10.787], [11.535, 8.541, 4.03], [7.502, 4.046, 2.0], [4.094, 5.124, 14.191], [1.769, 5.194, 5.296], [12.84, 1.215, 14.11], [3.055, 2.634, 7.989], [5.971, 8.986, 6.761], [9.662, 6.305, 8.928], [3.735, 4.277, 11.134], [13.388, 10.644, 9.028], [0.288, 8.898, 1.451], [5.946, 3.281, 11.271], [6.19, 7.128, 10.035], [11.649, 8.432, 12.966], [1.977, 2.921, 4.447], [5.088, 14.448, 12.607], [13.522, 8.345, 6.559], [0.867, 8.467, 5.092], [9.152, 5.861, 1.976], [4.516, 12.643, 3.56], [2.198, 10.995, 13.701], [1.437, 0.48, 12.247], [9.991, 13.991, 9.852], [14.417, 3.823, 11.419], [5.318, 6.214, 3.304], [4.826, 13.377, 1.313], [11.633, 14.434, 3.143], [6.019, 11.029, 10.192], [8.226, 13.126, 3.525], [14.509, 7.498, 10.607], [2.12, 2.394, 0.22], [6.644, 2.307, 7.529], [11.205, 10.614, 12.087], [12.929, 3.814, 2.733], [7.362, 9.815, 2.987], [10.984, 8.209, 9.161], [4.603, 2.329, 6.279], [8.853, 10.625, 5.679], [3.517, 0.317, 11.026], [9.089, 2.506, 2.833], [3.818, 4.723, 8.876], [5.447, 1.106, 1.758], [7.12, 4.567, 7.615], [12.756, 12.131, 12.895], [10.834, 8.125, 1.793], [13.085, 12.268, 7.381], [14.376, 12.418, 1.282], [12.954, 6.072, 6.419], [13.033, 10.502, 1.472], [5.399, 8.936, 11.147], [9.031, 4.286, 12.346], [0.773, 12.891, 6.702], [13.929, 8.061, 12.849], [0.051, 1.86, 5.191], [2.597, 11.347, 3.498], [10.706, 3.093, 9.549], [2.252, 10.012, 8.1], [8.259, 12.956, 12.933], [9.708, 11.422, 7.778], [10.707, 4.98, 13.791], [1.583, 0.758, 1.769], [4.459, 13.242, 7.064], [0.204, 14.502, 10.332], [0.605, 12.649, 3.508], [4.149, 7.534, 6.365], [0.76, 0.659, 7.158], [5.851, 2.182, 13.27], [2.926, 7.751, 8.339], [9.184, 9.78, 9.31], [7.905, 14.135, 10.932], [6.841, 7.417, 14.344], [2.779, 7.031, 13.665], [0.069, 7.367, 3.171], [4.489, 10.858, 14.083], [9.413, 14.493, 14.27], [12.057, 3.009, 7.592], [11.678, 0.081, 5.448], [7.6, 0.165, 5.279], [13.988, 5.003, 1.017], [10.641, 2.223, 5.919], [2.07, 10.651, 11.334], [0.434, 5.076, 7.185], [8.103, 9.288, 13.684], [8.482, 6.324, 10.991], [3.261, 4.081, 1.561]], "Sn": [[12.952, 3.701, 13.54], [4.679, 10.866, 7.986], [7.934, 0.474, 1.799], [14.441, 12.018, 10.933], [4.547, 8.419, 0.43], [7.662, 7.364, 3.428], [9.357, 10.382, 1.292], [13.563, 1.376, 2.091]]}}, "structure_relaxed_by_dft": {"cubic_cell_side_angstrom": 14.496, "positions_angstrom": {"Se": [[10.871, 10.9, 4.392], [8.678, 4.833, 5.378], [8.913, 7.178, 5.646], [6.821, 13.526, 7.124], [4.23, 7.572, 2.71], [13.258, 5.252, 10.421], [11.076, 0.887, 10.635], [11.939, 8.901, 3.961], [8.079, 3.882, 1.2], [4.03, 5.125, 14.036], [1.751, 5.125, 5.344], [12.33, 1.392, 14.354], [3.104, 2.591, 7.902], [5.938, 9.15, 6.655], [9.696, 6.135, 8.863], [3.664, 4.284, 10.94], [13.535, 10.557, 9.352], [1.029, 8.929, 1.598], [5.788, 3.138, 11.113], [6.262, 7.026, 9.811], [11.472, 8.611, 12.705], [1.822, 2.855, 4.419], [4.91, 14.437, 12.843], [13.429, 8.455, 6.626], [0.946, 8.55, 5.385], [9.931, 6.358, 1.884], [4.053, 13.333, 3.958], [2.737, 11.349, 14.172], [1.114, 0.219, 12.59], [9.534, 13.878, 9.714], [0.01, 3.905, 11.918], [5.821, 5.916, 3.206], [4.336, 13.888, 1.619], [11.599, 14.269, 3.267], [6.233, 10.941, 10.186], [7.95, 13.002, 3.498], [14.315, 7.319, 10.298], [1.847, 2.555, 0.134], [6.663, 2.433, 7.345], [10.897, 10.77, 11.867], [12.578, 3.821, 3.1], [7.412, 9.751, 2.703], [11.024, 8.069, 9.117], [4.618, 2.184, 6.154], [8.866, 10.486, 5.595], [3.199, 0.064, 11.368], [9.29, 2.383, 2.593], [3.873, 4.711, 8.684], [5.464, 1.417, 1.833], [7.005, 4.715, 7.12], [12.31, 12.238, 13.01], [11.2, 8.335, 1.692], [13.156, 12.117, 7.662], [14.455, 12.446, 1.189], [12.901, 6.14, 6.451], [13.746, 10.189, 0.722], [5.514, 8.837, 11.051], [8.938, 3.495, 13.528], [0.801, 12.732, 6.766], [13.78, 8.444, 12.347], [14.472, 1.782, 5.326], [2.666, 11.533, 3.585], [10.591, 2.928, 9.597], [2.348, 9.99, 8.469], [7.959, 12.813, 12.826], [9.634, 11.226, 7.739], [10.612, 5.022, 12.95], [1.348, 0.935, 1.725], [4.42, 13.329, 7.285], [0.061, 14.417, 10.503], [0.42, 12.403, 3.464], [4.066, 7.752, 6.26], [0.908, 0.521, 7.195], [5.696, 2.246, 13.22], [3.044, 7.712, 8.349], [9.155, 9.533, 9.234], [7.545, 14.167, 10.937], [7.104, 7.17, 14.202], [3.027, 7.149, 13.296], [0.392, 7.508, 3.342], [5.005, 10.772, 14.117], [9.211, 14.26, 14.179], [11.901, 2.991, 7.637], [11.627, 0.012, 5.568], [7.492, 0.137, 5.226], [13.63, 5.078, 1.414], [10.6, 2.205, 5.87], [2.133, 10.82, 11.887], [0.366, 5.095, 7.204], [8.28, 9.081, 13.47], [8.279, 6.146, 10.728], [2.831, 4.398, 1.407]], "Sn": [[12.758, 3.834, 13.815], [4.719, 10.909, 8.096], [7.85, 0.404, 1.797], [14.351, 11.985, 11.366], [4.851, 8.265, 0.259], [7.962, 7.357, 3.24], [9.37, 10.435, 1.046], [13.315, 1.488, 2.256]]}}, "run_times": ["melt and quench on a learned NEP in LAMMPS, and an anneal on PET-MAD-S 1.6, 6 runs (100 atoms): 763 to 1,334 s each on 4 vCPUs (AMD EPYC, Intel Xeon).", "r²SCAN+rVV10 relaxation in VASP, 6 runs (100 atoms): 443 to 2,183 s each on 16 vCPUs (AMD EPYC, Intel Xeon).", "r²SCAN response to a field in VASP, 3 runs (100 atoms): 1,728 to 2,725 s each on 16 vCPUs (AMD EPYC, Intel Xeon).", "r²SCAN+rVV10 force constants in VASP, 3 runs (100 atoms): 449 to 651 s each on 16 vCPUs (AMD EPYC, Intel Xeon).", "r²SCAN+rVV10 elastic constants in VASP, 6 runs (100 atoms): 649 to 924 s each on 16 vCPUs (AMD EPYC, Intel Xeon).", "HSE06 levels in VASP, 4 runs (100 atoms): 155 to 312 s each on 16 vCPUs (AMD EPYC, Intel Xeon).", "r²SCAN optical spectrum in VASP, 4 runs (100 atoms): 427 to 911 s each on 16 vCPUs (AMD EPYC, Intel Xeon).", "r²SCAN response to a field in VASP, with no result: 93 s on 16 vCPUs (AMD EPYC)."]}